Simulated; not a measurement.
{"formula": "Ni2HfSnO6", "space_group": "R3", "property": "magnetic ordering temperature, exchange couplings and magnons", "method": {"name": "r²SCAN+U (U = 2.4 eV on Ni) fit to collinear orders' energies, with a classical Monte Carlo", "program": "The DFT code and UppASD 6.0.2", "known_error": "On oxides and fluorides with a U it was mostly too low, and came within a quarter of the measured ordering temperature for 7 of 9 in our first test but only 1 of 11 in a second, where it gave 0.1 to 2 times the measured one, and it was far too high for a ferromagnetic iodide."}, "notes": ["The couplings are from the energies of collinear orders, with the relaxed crystal held. 14 runs were made, in cells of up to 20 atoms. The k-meshes have 48 to 98 points.", "The Curie–Weiss temperature is much rougher than an ordering temperature, and can have the wrong sign where couplings compete.", "A coupling's neighbours are the number of such pairs that an atom of its first site has, on average.", "With the same couplings, quantum spins S would have mean-field and Curie–Weiss temperatures (S + 1)/S times as large as these classical ones.", "With a U the couplings and magnons may still be too strong. Classical spins order too low, which can hide that in the temperature.", "An element's sites are numbered as they come in the structure.", "The values leave out spin–orbit coupling.", "The remaining notes are on the crystal's structure and ground state.", "In our tests on oxides of divalent Mn or Ni, the gap in r²SCAN with a U was mostly too narrow, by up to 1.8 eV.", "r²SCAN+U can choose the wrong magnetic order, or give one to a crystal that really has none."], "structure": {"cell": {"a": 5.216, "c": 14.177}, "sites": [["Ni", "3a", 0, 0, 0], ["Ni", "3a", 0, 0, 0.4973], ["Hf", "3a", 0, 0, 0.2036], ["Sn", "3a", 0, 0, 0.7012], ["O", "9b", 0.032, 0.6687, 0.2679], ["O", "9b", 0.0318, 0.3608, 0.7666]], "relaxed_in": "r²SCAN+U (U = 2.4 eV on Ni)", "starting_structure": "a calculated one from the Alexandria database"}, "values": {"curie_temperature_K": 45, "mean_field_temperature_K": 63, "curie_weiss_temperature_K": -66, "model_keeps_the_order": true, "magnon_bandwidth_meV": 17, "mean_spins_with_what_they_induce_μB": {"Ni1": 2.0, "Ni2": 2.0}, "chief_couplings": [{"pair": "Ni1–Ni2", "distance_Å": 3.8, "neighbours": 3, "spins": "opposed", "J_meV": -2.66}, {"pair": "Ni1–Ni2", "distance_Å": 3.85, "neighbours": 3, "spins": "opposed", "J_meV": -2.81}, {"pair": "Ni1–Ni2", "distance_Å": 6.46, "neighbours": 3, "spins": "opposed", "J_meV": -0.06}, {"pair": "Ni1–Ni1", "distance_Å": 5.22, "neighbours": 6, "spins": "parallel", "J_meV": 0.04}, {"pair": "Ni1–Ni1", "distance_Å": 5.6, "neighbours": 6, "spins": "parallel", "J_meV": -0.18}, {"pair": "Ni2–Ni2", "distance_Å": 5.22, "neighbours": 6, "spins": "parallel", "J_meV": 0.06}, {"pair": "Ni2–Ni2", "distance_Å": 5.6, "neighbours": 6, "spins": "parallel", "J_meV": -0.03}]}, "ground_state": {"method": "r²SCAN+U", "program": "dft", "energy_above_hull_meV_per_atom": 44, "magnetic_order": "ferrimagnetic"}, "notes_on_the_results": {"notes": ["They are fitted to E = −Σ J e·e over pairs of unit vectors, so a positive J favours parallel spins. There are 7 couplings, out to 6.5 Å, which take in those of longer bonds. The fit misses the energies by 0.04 meV per spin, where those energies span 17 meV per spin.", "All of one atom's couplings add up to: Ni1 +15.8, Ni2 +16.8 meV. In such a sum each counts as positive where it favours this order. In the model, parallel spins lie 17 meV per spin above this order, with the structure held.", "In the model this order is stable against every small turn, so no spiral, canting or other order lies lower.", "The magnons are from linear spin-wave theory without anisotropy, and long waves travel at 5.5 km/s.", "The remaining notes are on the crystal's structure and ground state.", "Its opposed Ni moments are equal, as in an antiferromagnet, and it counts as ferrimagnetic only because no symmetry relates their sites."]}, "run_times": {"this_property": ["r²SCAN+U single point, 7 runs (spin-polarised): from 15 s (10 atoms, 98 k-points) to 25 s (20 atoms, 49 k-points) on 4 vCPUs (AMD EPYC), summing to 2.4 min.", "r²SCAN+U single point, 7 runs (20 atoms, 48 k-points, spin-polarised): 15 to 18 s each on 16 vCPUs (AMD EPYC), summing to 2.0 min.", "UppASD, classical Heisenberg Monte Carlo temperature scan with the model's ground state and spin waves (2 spins and 21 couplings per cell, supercells of some thousands of spins): 40 s on 16 vCPUs (AMD EPYC).", "Together these used 52 vCPU-minutes."]}}